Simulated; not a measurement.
{"formula": "Zr4Ni", "space_group": "I4/mmm", "property": "relaxed structure and formation energy", "method": {"name": "r²SCAN", "program": "dft", "known_error": "On alloys and other crystals with few anions or none in our tests, it missed measured formation enthalpies by 0.05 eV per atom and volumes by 1.5% on average. Its competing phases and elements may have used any of our builds. Put on one zero, their energies agreed within 0.13 meV per atom in nine of ten, but about one magnetic run in fifty ended in another state."}, "notes": ["A learned potential took the relaxation's first steps, and DFT finished it. No distortion of lower symmetry was looked for, except any that an order of spins or orbitals brings, so the crystal may be unstable against one.", "The hull is built from a list of measured and predicted phases of these elements, in the same method. Most of those were relaxed by a learned potential and then loosely by DFT, which in a few left the potential's cell as it was.", "In our tests the cohesive energies of 22 transition metals missed by 0.4 eV per atom on average, and a compound carries its elements' errors in proportion.", "The states at the Fermi level are averaged over about 0.1 eV.", "A label such as Zr1 counts that element's sites, in the structure's order.", "The formation energy is relative to ω-Zr (lower in r²SCAN than its usual form) and ferromagnetic fcc Ni.", "Our list of phases has no other structure of this formula, so none was compared."], "structure": {"cell": {"a": 3.223, "c": 19.611}, "sites": [["Zr", "4e", 0, 0, 0.1925], ["Zr", "4e", 0, 0, 0.4189], ["Ni", "2a", 0, 0, 0]], "relaxed_in": "r²SCAN", "before_relaxation": {"source": "a guess, made by putting other elements into another crystal's structure, and relaxing or resizing it with learned potentials", "space_group": "I4/mmm", "cell": {"a": 3.236, "c": 19.417}, "sites": [["Zr", "4e", 0, 0, 0.1915], ["Zr", "4e", 0, 0, 0.4194], ["Ni", "2a", 0, 0, 0]]}}, "values": {"formation_energy_eV_per_atom": -0.119, "energy_above_hull_meV_per_atom": 64, "cohesive_energy_eV_per_atom": 5.6, "band_gap_eV": 0.0, "states_at_fermi_level_per_eV_per_atom": 1.05, "unenhanced_sommerfeld_coefficient_mJ_per_K2_per_mol_of_atoms": 2.48, "density_g_per_cm3": 6.91, "volume_Å3_per_atom": 20.37, "magnetic_order": "none", "dimensions_of_bonding": 3, "is_polar": false, "nearest_neighbours_Å": {"Zr–Ni": 2.78, "Zr–Zr": 3.16}, "neighbours": {"Zr1": "12 Zr (4 at 3.16, 4 at 3.21 and 4 at 3.22 Å) [cuboctahedron]", "Zr2": "4 Ni at 2.78 Å and 9 Zr (4 at 3.16, 1 at 3.18 and 4 at 3.22 Å)", "Ni": "8 Zr at 2.78 Å and 4 Ni at 3.22 Å"}, "lowest_mixture_of_other_formulas": [{"formula": "Zr2Ni", "space_group": "I4/mcm", "share_of_atoms": 0.6, "formation_energy_eV_per_atom": -0.305, "structure_is_from": "the Materials Project"}, {"formula": "Zr", "share_of_atoms": 0.4}], "energy_above_that_mixture_meV_per_atom": 64}, "notes_on_the_results": {"notes": ["The relaxed crystal is itself among the listed phases, one built by analogy with a form of Zr₄Pd.", "No lower state came from starting with parallel or opposed spins."]}, "run_times": {"relaxation_and_ground_state": ["The learned potential PET-OMat, first guess at the structure, which DFT may not use (5 atoms): 8 s on 4 vCPUs (AMD EPYC).", "r²SCAN single point, 16 runs: from 5 s (5 atoms, 324 k-points, light settings) to 52 s (10 atoms, 200 k-points, spin-polarised, light settings) on 4 vCPUs (Intel Xeon), summing to 4.7 min.", "r²SCAN single point (10 atoms, 196 k-points, spin-polarised, light settings): 16 s on 16 vCPUs (Intel Xeon).", "r²SCAN relaxation (5 atoms, 400 k-points, 5 steps): 11 s on 4 vCPUs (Intel Xeon).", "r²SCAN relaxation (5 atoms, 1,125 k-points, 4 steps): 7 s on 16 vCPUs (Intel Xeon).", "r²SCAN single point with band energies (5 atoms, 576 k-points, bands at 198 k-points): 18 s on 4 vCPUs (Intel Xeon).", "Together these used 27 vCPU-minutes."]}}